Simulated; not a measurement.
{"material": "amorphous Bi₆₇W₃₃ oxide", "nominal_atomic_percent": {"Bi": 22.37, "O": 66.61, "W": 11.02}, "how_its_cells_were_made": "The learned potential PET-MAD-S 1.6 cooled 6 melts of about 100 atoms (starting temperature 4000 to 4400 K) at 88 to 98 K/ps, with its pressure corrected to DFT's, to 45% of their starting temperature, and then to 300 K in a few ps. VASP, in r²SCAN+rVV10 without spin, then relaxed each glass's atoms and volume at 0 K. Springs kept the hot anions from pairing. So fast a quench leaves more disorder than a real glass has, and the composition may really crystallise or unmix.", "cell": "Number 2 of 6. One cell's values scatter about the glass's.", "atoms_in_the_cell": {"Bi": 22, "O": 66, "W": 11}, "structure": {"method": "A learned potential's quench, last relaxed in r²SCAN+rVV10 by our DFT code.", "cubic_cell_side_angstrom": 11.923, "positions_angstrom": {"Bi": [[3.44, 10.41, 2.02], [11.57, 0.53, 7.48], [10.13, 7.69, 9.7], [5.99, 10.09, 4.01], [7.1, 0.96, 8.13], [3.23, 11.41, 10.67], [0.57, 9.23, 0.18], [6.76, 0.08, 0.5], [10.3, 6.43, 6.19], [3.53, 11.6, 6.28], [8.55, 2.81, 10.5], [0.63, 5.59, 0.1], [8.77, 2.75, 2.31], [1.22, 1.53, 0.9], [5.29, 2.32, 5.6], [2.07, 3.49, 6.14], [3.77, 6.78, 1.11], [1.45, 8.96, 8.31], [0.9, 7.56, 3.34], [3.08, 3.69, 10.64], [9.32, 10.88, 2.9], [5.95, 5.1, 7.45]], "O": [[1.44, 7.38, 1.18], [5.14, 0.97, 7.44], [8.91, 1.62, 0.26], [9.17, 4.69, 6.69], [5.32, 4.89, 9.87], [1.67, 3.54, 0.3], [5.77, 6.87, 11.92], [3.72, 8.82, 0.71], [11.91, 4.86, 6.96], [6.71, 1.81, 10.03], [4.31, 9.28, 5.65], [9.06, 0.37, 9.85], [0.77, 3.18, 4.31], [10.67, 10.14, 10.44], [4.58, 3.61, 3.49], [9.04, 7.1, 0.04], [10.7, 8.2, 2.1], [2.04, 7.77, 5.93], [7.21, 3.01, 7.08], [11.54, 0.71, 11.38], [0.84, 5.19, 2.4], [2.11, 11.18, 0.59], [9.54, 1.71, 6.4], [9.27, 10.9, 0.7], [1.12, 4.31, 9.64], [7.6, 6.35, 9.66], [3.17, 7.2, 3.63], [6.26, 1.86, 1.72], [2.43, 1.4, 11.0], [6.61, 5.09, 5.34], [11.87, 0.2, 5.39], [8.55, 8.07, 7.26], [8.73, 6.67, 4.65], [9.88, 3.63, 4.33], [2.68, 5.82, 11.34], [7.09, 11.06, 2.39], [9.72, 10.7, 7.28], [7.82, 10.1, 5.18], [3.11, 1.71, 5.65], [9.91, 5.47, 2.19], [10.6, 2.71, 8.94], [4.73, 11.47, 0.37], [4.4, 6.5, 6.56], [1.25, 10.97, 7.7], [7.82, 7.75, 2.56], [11.64, 11.5, 2.69], [11.46, 8.22, 8.13], [0.86, 2.46, 7.52], [4.43, 3.78, 6.98], [11.38, 5.75, 4.48], [3.37, 1.59, 1.94], [1.7, 9.72, 10.35], [4.48, 3.9, 0.61], [5.68, 7.44, 4.3], [5.18, 11.82, 4.86], [7.55, 2.62, 4.49], [1.49, 9.57, 2.76], [7.47, 4.32, 11.75], [6.94, 5.22, 2.65], [11.85, 7.53, 10.9], [11.68, 9.43, 4.75], [11.02, 3.1, 2.03], [9.25, 0.94, 3.13], [10.58, 5.46, 9.3], [2.34, 11.21, 4.46], [6.98, 10.37, 8.0]], "W": [[11.57, 4.22, 3.39], [8.28, 9.78, 6.94], [4.69, 2.76, 1.96], [10.08, 11.66, 11.16], [6.57, 5.65, 10.89], [8.72, 3.12, 5.77], [0.55, 10.9, 4.17], [9.31, 7.1, 1.78], [3.71, 7.62, 5.36], [7.05, 6.27, 4.04], [11.6, 4.14, 8.59]]}}, "density": {"method": "The volume that VASP's r²SCAN+rVV10 gave after the learned potential's quench.", "known_error": "It was 4% from the measured density (root mean square) in 45 oxide glasses and dense films.", "g_per_cm3": 7.52}, "thermal_conductivity": {"method": "Calculated by the harmonic theory of Allen and Feldman, in r²SCAN+rVV10 without spin, by our plane-wave PAW DFT code. That relaxed the cell's atoms again at its volume, to 0.003 eV/Å, and found its force constants by perturbation theory, at 500 eV and Γ. They were interpolated to 4×4×4 wavevectors, with the long-ranged forces of the Born charges. A mode's diffusivity sums its couplings to the others by the heat flux, and we gave that sum's delta function a Gaussian's standard deviation of 0.85 meV, which is four spacings of the lower half of the modes. The modes have Bose–Einstein statistics, and the structure is frozen at every temperature. Anharmonicity, the long free paths of sound waves, any electrons' heat and a film's interfaces are left out.", "known_error": "It usually reads low, and it failed its check on films. For about 55 bulk oxide glasses at room temperature, it gave a median 0.8 of the measured value, and 0.65 to 1.1 for eight in ten. About a quarter of those were measured as diffusivities, which we multiplied by our own heat capacities. For 19 oxide and nitride films the median was 0.8 too, but that range was 0.5 to 1.6, and it predicted the changes between one laboratory's films no better than assuming none. In–Zn and In–Ga–Zn oxides read 0.45 to 0.75, and no oxide of Hf or Zr could be checked. Other temperatures are nearly unchecked, and the cold values can be much lower still, as Si₃N₄'s was at 100 K.", "cautions": ["Some of these results are doubtful; see the notes after them."], "at_300_k_w_per_m_k": 0.429, "along_x_y_and_z_at_300_k_w_per_m_k": [0.465, 0.441, 0.379], "by_temperature_w_per_m_k": {"100 K": 0.266, "150 K": 0.33, "200 K": 0.374, "250 K": 0.405, "300 K": 0.429, "400 K": 0.459, "500 K": 0.477, "600 K": 0.488}, "notes_on_the_results": {"cautions": ["In this cell, some interpolated modes away from Γ are imaginary, and are left out."]}}, "dielectric_response": {"method": "Perturbation theory in r²SCAN+rVV10 by our DFT code, on a shifted 2×2×2 mesh, with the ions' part from the harmonic modes at Γ. One soft mode can dominate that part in a cell.", "known_error": "These weren't themselves checked against measurements. In 356 oxide cells both constants were a median 2% above those of a method in VASP, whose static constant erred by about 25% against measured oxides. That one was 1.6 to 1.8 times too high for five of nine films with much La or Zr, and only 0.4 to 0.6 of the four highest measured constants, those of Nb₂O₅, SrTa₂O₆, LaLuO₃ and a bismuth borate.", "electronic_dielectric_constant": 4.43, "static_dielectric_constant": 26.3, "mean_born_charges_e": {"Bi": 4.21, "O": -2.25, "W": 5.07}}, "run_times": ["r²SCAN+rVV10 relaxation, perturbation theory with a field and Allen–Feldman sums in our DFT code (99 atoms): 947 s on 16 vCPUs (AMD EPYC)."]}